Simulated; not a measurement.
{"formula": "Y3PtAl3Sn2", "space_group": "P-62m", "property": "orbital make-up of the electronic states", "method": {"name": "r²SCAN, with Löwdin's projections of the states", "program": "our DFT code", "known_error": "In our tests on 61 crystals, our DFT code and VASP agreed within 0.05 eV on a centre and 1 point on a share nine times in ten, but another choice of orbitals often changes a share by 10 to 60% of itself, and typically moves a centre by 0.1 eV, or by 0.3 for an early metal's d and 0.7 for a metal's p."}, "notes": ["Our DFT code projects the states on free atoms' orbitals, made orthogonal by Löwdin's method, and our own script averages over energy, so counts and shares are approximate.", "A shell's centre is the mean energy of the middle 80% of its filled states, over all its element's atoms, and its marks are the means around their 10% and 90% points. Its count includes its share of the bonds, so a formally empty shell has one too.", "Energies are from the Fermi level, and states are counted down to −12 eV, or −17 for Y 4d, Al 3p, Sn 5s and Sn 5p. A shell may have gaps between its marks, so its centre is a mean and needn't be a level. Weight in a distant band can pull a mark far out, and the centre too.", "Densities of states are of both spins, and are converged to about 5%, except beside narrow peaks and in dips. Those at the Fermi level are averaged over about 0.1 eV, so beside a steep edge they take in its tail.", "The rest of the states lies in shells that aren't named, such as most elements' outer s, or in no orbital, as between the atoms. Most metals' empty p shells aren't projected on, so their neighbours' counts and shares take in part of that weight.", "The d shell of Y is wide enough to take in part of the neighbours' states, so its weight in the filled states and at the Fermi level can be too high.", "These states are calculated without spin–orbit coupling, which would split Pt 5d and Sn 5p."], "structure": {"cell": {"a": 7.249, "c": 4.333}, "sites": [["Y", "3f", 0.3995, 0, 0], ["Pt", "1a", 0, 0, 0], ["Al", "3g", 0.7791, 0, 0.5], ["Sn", "2d", "1/3", "2/3", 0.5]], "relaxed_in": "r²SCAN", "starting_structure": "a calculated one from the Alexandria database"}, "values": {"filled_shells": {"Y 4d": {"electrons_per_atom": 2.2, "centre_eV": -2.65, "lower_mark_eV": -6.8, "upper_mark_eV": -0.4}, "Pt 5d": {"electrons_per_atom": 8.9, "centre_eV": -4.37, "lower_mark_eV": -5.6, "upper_mark_eV": -3.0}, "Al 3p": {"electrons_per_atom": 2.2, "centre_eV": -3.75, "lower_mark_eV": -8.1, "upper_mark_eV": -1.1}, "Sn 5s": {"electrons_per_atom": 1.2, "centre_eV": -8.28, "lower_mark_eV": -9.6, "upper_mark_eV": -4.6}, "Sn 5p": {"electrons_per_atom": 3.0, "centre_eV": -3.02, "lower_mark_eV": -5.7, "upper_mark_eV": -1.4}}, "states_at_the_fermi_level_per_eV_per_atom": 0.44, "mean_states_per_eV_per_atom_in_ranges_from_the_fermi_level": {"−1.5 to 0 eV": 0.3, "−0.3 to 0 eV": 0.41, "0 to 0.3 eV": 0.5, "0 to 1.5 eV": 0.54}, "shares_at_the_fermi_level_percent": {"Y 4d": 47, "Al 3p": 21, "Pt 5d": 10, "Sn 5p": 9, "Sn 5s": 2, "the rest": 10}, "states_at_the_fermi_level_per_eV_per_atom_of_its_element": {"Y 4d": 0.63, "Pt 5d": 0.4, "Al 3p": 0.28, "Sn 5s": 0.036, "Sn 5p": 0.18}}, "ground_state": {"method": "r²SCAN", "program": "our DFT code", "energy_above_hull_meV_per_atom": 48, "magnetic_order": "none"}, "notes_on_the_results": {"notes": ["Within 1.5 eV of the Fermi level the density of states, per eV and atom and averaged over about 0.1 eV, is highest (0.95) at +1.30 eV. Within 1.5 eV of the Fermi level it is lowest (0.18) at −0.85 eV."]}, "run_times": {"this_property": ["Our DFT code, r²SCAN single point with density of states (9 atoms, 288 k-points, 1,815-point k-mesh for the density of states): 19 s on 16 vCPUs (AMD EPYC)."]}}